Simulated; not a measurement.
{"formula": "ZrIrSi2", "space_group": "Cmcm", "property": "electric field gradients and quadrupole couplings", "method": {"name": "r²SCAN", "program": "dft", "known_error": "These runs use's own PAW data, which differ from the ground state's."}, "notes": ["The gradients are for atoms at rest. Vzz is the tensor's principal value of largest size. A coupling is the size of eQVzz/h, for the isotope's tabulated quadrupole moment Q (Stone, IAEA, INDC(NDS)-0833, 2021). A site's number counts its element's sites in the structure's order.", "Spin–orbit coupling is left out, which can move the gradients at and beside Ir. In our tests it moved some heavy elements' by next to nothing, and Bi's in Bi₂Se₃ by over half."], "caution": "Some of these results are doubtful; see the notes after them.", "values": {"sites": {"Zr": {"Vzz_1e21_V_per_m2": 4.82, "asymmetry": 0.47, "isotope": "91Zr", "quadrupole_coupling_size_MHz": 20.5, "highest_NQR_line_MHz": 5.91}, "Ir": {"Vzz_1e21_V_per_m2": 16.8, "asymmetry": 0.74, "Vzz_axis": "along a", "isotope": "191Ir", "quadrupole_coupling_size_MHz": 331, "highest_NQR_line_MHz": 180}, "Si1": {"Vzz_1e21_V_per_m2": 2.68, "asymmetry": 0.86}, "Si2": {"Vzz_1e21_V_per_m2": -1.88, "asymmetry": 0.34}}}, "structure": {"cell": {"a": 3.676, "b": 17.741, "c": 3.966}, "sites": [["Zr", "4c", 0, 0.0852, 0.25], ["Ir", "4c", 0, 0.3319, 0.25], ["Si", "4c", 0, 0.4637, 0.25], ["Si", "4c", 0, 0.7454, 0.25]], "relaxed_in": "r²SCAN", "starting_structure": "a calculated one from the Alexandria database"}, "ground_state": {"method": "r²SCAN", "program": "dft", "energy_above_hull_meV_per_atom": 72, "magnetic_order": "none"}, "notes_on_the_results": {"notes": ["By Löwdin's projections in the DFT code, Ir's d orbitals hold 8.16 electrons, and dxy + dx²−y² − (dxz + dyz)/2 − dz² is −0.07, with z along the axis of Vzz. These counts move charge from anions to cations, so they compare only between sites with like neighbours, and to about 0.03 electron. A positive imbalance makes Vzz more positive, but uneven p orbitals, which aren't counted, often outweigh it.", "The gradient at Ir is less sure than the known error says.", "At Zr, Si1 and Si2, a coarser mesh of k-points may change the gradient by up to a quarter, or by 0.04 × 10²¹ V/m² where it is small.", "Where the asymmetry is near 1, Vzz's sign and axis say little."]}, "run_times": {"this_property": ["r²SCAN single point with electric field gradients (8 atoms, 3,264 k-points): 48 s on 4 vCPUs (Intel Xeon).", "r²SCAN single point with electric field gradients on a coarser k-mesh as a check (8 atoms, 1,512 k-points): 26 s on 4 vCPUs (Intel Xeon).", "r²SCAN single point (8 atoms, 720 k-points): 31 s on 4 vCPUs (Intel Xeon).", "Together these used 7.0 vCPU-minutes."]}}